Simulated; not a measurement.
{"formula": "SrCaAu2Bi2", "space_group": "P-3m1", "property": "optical response and colour of a metal", "method": {"name": "r²SCAN+rVV10", "program": "dft", "known_error": "In our tests on 21 metals, its reflectance near 633 nm missed the measured one by 4 percentage points in the median, but by 19 to 28 in copper, TiN and AuAl₂, and in an earlier test by 38 in VN."}, "notes": ["The spectrum is that of independent particles, without local fields or spin–orbit coupling. The free electrons' damping isn't calculated, but taken as 0.1 eV. The transitions between bands are smeared by 0.1 eV, and their lifetimes, which would smooth peaks and dips, are left out.", "A reflectance is a flat surface's at normal incidence, and the colour is that of its mirror reflection in daylight. They and ε are means over polarisations. The film is free-standing and has that mean ε, and the sunlight is AM1.5G. The sphere is far smaller than the wavelength, and a value for a range is a mean over photon energy.", "r²SCAN+rVV10 puts the filled d bands of Au too high, so any transitions from them begin too low, in a true metal by some tenths of an eV.", "The lowest plasmon is taken as the first energy at which ε₁ rises through zero with an ε₂ under 2, or under 5 if that zero is sharp. The strongest peak of energy loss can lie far higher. Over 8 eV ε₁ often grazes zero, so the plasmon can be many eV wide, and another zero could have counted. Its energy hasn't been tested against measurement."], "values": {"unscreened_plasma_energy_of_free_electrons_eV": 1.55, "least_unscreened_plasma_energy_over_polarisations_eV": 0.67, "polarisation_of_plasmon_and_onset": "across c", "lowest_plasmon_eV": 11.15, "interband_onset_eV": null, "reflectance_percent": {"450 nm": 56, "550 nm": 59, "633 nm": 54, "650 nm": 53}, "permittivity_at_633_nm": {"ε1": 16, "ε2": 27}, "interband_ε2": {"0.5 eV": 7.8, "0.75 eV": 11, "1 eV": 9.6, "1.25 eV": 8.5, "1.5 eV": 14, "2 eV": 28, "3 eV": 12, "5 eV": 6.3}, "colour_CIELAB": {"L*": 81, "a*": -4, "b*": 2, "C*": 5}, "sunlight_absorbed_by_an_opaque_piece_percent": 50, "daylight_through_a_10_nm_film_percent": 15, "width_of_hyperbolic_range_eV": 0.0, "absorption_of_a_small_sphere_in_water_um2_per_um3": {"400 to 700 nm": 14, "700 to 1350 nm": 2.2}, "mean_interband_ε2_from_800_to_2500_nm": 10}, "structure": {"cell": {"a": 4.792, "c": 8.389}, "sites": [["Sr", "1a", 0, 0, 0], ["Ca", "1b", 0, 0, 0.5], ["Au", "2d", "1/3", "2/3", 0.2889], ["Bi", "2d", "1/3", "2/3", 0.7516]], "relaxed_in": "r²SCAN+rVV10", "starting_structure": "a calculated one from the Open Quantum Materials Database"}, "ground_state": {"method": "r²SCAN+rVV10", "program": "dft", "energy_above_hull_meV_per_atom": 36, "magnetic_order": "none"}, "notes_on_the_results": {"notes": ["The free electrons' plasma energy is 1.55 eV (1.8 across c and 0.7 along c). The plasmon is given for light polarised across c, where the crystal conducts best. That polarisation's ε₁ first rises through zero at 0.34 eV, but with an ε₂ of 19 that is too damped to count as a plasmon. The lowest zero that is sharp, or has little loss, is the plasmon at 11.15 eV.", "Up to 8 eV, the mean ε₂ of the transitions between bands has local peaks of 11 at 0.8 eV and 31 at 2.1 eV. For light polarised across c, the ε₂ of the transitions between bands is already over 1 at 0.3 eV, the lowest energy that is looked at, so no onset is given. A clear window, in which it stays under 1 just above the plasmon, is looked for only where the plasmon lies under 5 eV.", "At 633 nm, depending on the polarisation, it reflects 52% across c and 58% along c, a contrast of 6 points.", "The absorption of a small sphere of it in water has no strong, clear peak between 0.5 and 5 eV, but rises to 65 μm² per μm³ by 5 eV. The sphere's plasmon needs ε₁ near −3.5 and a small ε₂.", "From 3.60 eV to 6.45 eV, ε₁ is negative for one polarisation and positive for another, and that is the widest of several such stretches. But to count as hyperbolic it has to be larger in size than ε₂ in both, and no such range is 0.05 eV wide. Within that stretch it comes nearest at 4.40 eV, where ε is −3.2 + 7.2i across c and 1.8 + 4.0i along c.", "The remaining notes are on the crystal's structure and ground state.", "The crystal's relaxation began in space group P3m1 with 6 atoms in the primitive cell, and ended within 0.03 Å of the higher symmetry of space group P-3m1.", "Started from a learned potential's guess instead, DFT relaxes the crystal into another form, with space group P3m1 and 27.25 Å³ per atom, which is 10 meV per atom lower, and which the energy above the hull doesn't count.", "Spin–orbit coupling takes the ground state's density of states at the Fermi level from 0.06 to 0.04 per eV per atom."]}, "run_times": {"this_property": ["r²SCAN+rVV10 single point with independent-particle optics (6 atoms, 450 k-points, 102 bands, k·p interpolation between the k-points): 66 s on 4 vCPUs (AMD EPYC)."]}}